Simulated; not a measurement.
{"formula": "Ca3Mg3In8", "space_group": "Immm", "property": "plasma frequency and Fermi velocity", "method": {"name": "r²SCAN", "program": "The DFT code and BoltzTraP2 26.3.1", "known_error": "In our tests on 28 metals, its plasma frequencies missed the measured ones by 13% in the median and were mostly too high, most of all in the magnets Fe and FeSn, at 1.7 and 2.6 times the measured."}, "notes": ["BoltzTraP2 interpolated the bands from 5494 irreducible k-points. The sums over the Fermi surface are at 300 K, without spin–orbit coupling. The plasma frequency is Drude's, unscreened. All electrons are taken to have one mean free path λ, which isn't calculated. Correlations that make electrons heavier are left out."], "structure": {"cell": {"a": 4.724, "b": 10.886, "c": 14.101}, "sites": [["Ca", "2a", 0, 0, 0], ["Ca", "4i", 0, 0, 0.2943], ["Mg", "2d", 0.5, 0, 0.5], ["Mg", "4h", 0, 0.1835, 0.5], ["In", "8l", 0, 0.2903, 0.1422], ["In", "8l", 0, 0.3687, 0.3475]], "relaxed_in": "r²SCAN", "starting_structure": "a calculated one from the Alexandria database"}, "values": {"plasma_frequency_eV": 3.91, "rms_fermi_velocity_1e5_m_per_s": 6.94, "resistivity_times_mean_free_path_1e-16_ohm_m2": 23.3, "lowest_plasma_frequency_eV": 3.33, "highest_plasma_frequency_eV": 4.27, "resistivity_times_mean_free_path_along_best_axis_1e-16_ohm_m2": 20.9, "resistivity_times_mean_free_path_along_worst_axis_1e-16_ohm_m2": 30.2}, "ground_state": {"method": "r²SCAN", "program": "dft", "energy_above_hull_meV_per_atom": 40, "magnetic_order": "none"}, "notes_on_the_results": {"notes": ["The plasma frequency is 4.27 eV along c, 4.08 along a and 3.33 along b, with a root mean square of 3.91. On their own k-mesh, these sums have 0.31 states per eV and atom at the Fermi level.", "The resistivity times λ is 20.9 × 10⁻¹⁶ Ω m² along a, 21.0 along c and 30.2 along b, with a harmonic mean of 23.3."]}, "run_times": {"this_property": ["r²SCAN single point with band energies, 13 runs (14 atoms, 135 k-points): from 8 s (bands at 54 k-points) to 1.7 min (bands at 1,831 k-points) on 16 vCPUs, summing to 10 min.", "BoltzTraP2, band interpolation and Boltzmann transport, 5 runs (14 atoms, 7 bands): from 4 s (54 irreducible k-points) to 24 s (2,106 irreducible k-points) on 4 vCPUs (Intel Xeon), summing to 43 s.", "BoltzTraP2, band interpolation and Boltzmann transport (14 atoms, 7 bands, 5,494 irreducible k-points): 2.6 min on 32 vCPUs (AMD EPYC).", "Together these used 4.1 vCPU-hours."]}}